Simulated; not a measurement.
{"formula": "Bi4CdS7", "space_group": "Cm", "property": "refractive index and optical absorption", "method": {"name": "r²SCAN with spin–orbit coupling, by independent particles, with the shift that would give HSE06's gap without the coupling, and without excitons, local fields or phonons", "program": "dft", "known_error": "In our tests it missed 15 measured gaps of compounds of Tl, Pb or Bi by 0.4 eV on average, mostly too low, and eight refractive indices were 4% too high."}, "notes": ["Each transition is smeared by 0.1 eV, which limits how well an onset is placed.", "The remaining notes are on the crystal's structure and ground state.", "Without spin–orbit coupling, the gap in r²SCAN+rVV10 of a compound of Pb, Bi or Po can be far wider than the real one, as it is in PbTe and Bi₂Te₃.", "With spin–orbit coupling a gap in r²SCAN+rVV10 is usually too narrow, so it needn't be nearer the real one than the gap without."], "values": {"refractive_index_at_long_wavelengths": 3.6, "electronic_permittivity": 12.9, "refractive_index_at_589_nm": 4.4, "refractive_index_at_589_nm_by_polarisation": {"at 31° from c": 4.11, "at 15° from a": 4.45, "along b": 4.63}, "birefringence_at_long_wavelengths": 0.469, "birefringence_at_589_nm": 0.528, "abbe_number": null, "onset_of_direct_absorption_at_1_per_μm_eV": 1.05, "onset_above_band_gap_eV": 0.1, "onset_of_direct_absorption_at_10_per_μm_eV": 1.8, "direct_absorption_at_589_nm_per_μm": 21, "efficiency_of_an_ideal_solar_cell_0.5_μm_thick_by_direct_absorption_percent": 26.7}, "structure": {"cell": {"a": 13.098, "b": 3.982, "c": 11.919, "beta": 105.36}, "sites": [["Bi", "2a", 0, 0, 0], ["Bi", "2a", 0.1424, 0, 0.4301], ["Bi", "2a", 0.3084, 0, 0.1533], ["Bi", "2a", 0.6599, 0, 0.7474], ["Cd", "2a", 0.894, 0, 0.5678], ["S", "2a", 0.0261, 0, 0.7715], ["S", "2a", 0.2746, 0, 0.6399], ["S", "2a", 0.3455, 0, 0.9448], ["S", "2a", 0.531, 0, 0.5316], ["S", "2a", 0.6598, 0, 0.0376], ["S", "2a", 0.7612, 0, 0.3671], ["S", "2a", 0.9605, 0, 0.2133]], "relaxed_in": "r²SCAN+rVV10", "starting_structure": "a calculated one from the Alexandria database"}, "ground_state": {"method": "r²SCAN+rVV10", "program": "dft", "energy_above_hull_meV_per_atom": 15, "magnetic_order": "none"}, "notes_on_the_results": {"notes": ["Every transition is moved up by 0.29 eV, which without the coupling would make the least direct gap 1.74 eV, as in HSE06. The coupling narrows r²SCAN's least direct gap by 0.75 eV, to 0.70 eV, which the shift makes 0.99 eV. It narrows r²SCAN's band gap by 0.76 eV, and the same change turns the 1.71 eV in HSE06 into 0.95 eV.", "Some polarisation reaches 1 per μm at 0.99 eV, and at 1.50 eV all of them do, a spread of 0.51 eV. The first polarisation lies along b and the last nearly perpendicular to the ab plane, 90° apart.", "Up to 8 eV, the mean ε₂, smoothed by 0.1 eV, has a peak of 18 at 2.9 eV.", "Light of 589 nm lies above the direct gap, so the index there is the real part of a complex one, which we haven't tested and which can change fast with the wavelength. The mean index doesn't rise from 656 nm to 486, where it is 4.44 and 4.39, so it has no Abbe number.", "Sunlight (AM1.5G) offers 51.0 mA/cm² above the band gap of 0.95 eV, of which a film 500 nm thick on a mirror, with no reflection at its front, absorbs 44.0. With only the radiative loss of a perfect absorber with that gap, a film's efficiency would be 26.7%.", "Without the coupling, by the same functional and shift, absorption would reach 1 per μm at 1.91 eV, which is 0.20 eV above its band gap of 1.71 eV; the spread between polarisations would be 0.34 eV; at 589 nm the absorption would be 1.9 per μm and the index 4.15; a film's efficiency would be 22.7%."]}, "run_times": {"this_property": ["r²SCAN single point, 2 runs (12 atoms): 10 s (36 k-points) and 24 s (120 k-points) on 4 vCPUs (Intel Xeon).", "r²SCAN single point with band energies (12 atoms, 36 k-points, bands at 98 k-points): 17 s on 16 vCPUs (Intel Xeon).", "r²SCAN single point with band energies, 2 runs (12 atoms, 36 k-points): 22 s (bands at 15 k-points) and 29 s (bands at 31 k-points) on 4 vCPUs (Intel Xeon).", "HSE06 single point with band energies (12 atoms, 81 k-points, bands at 10 k-points): 36 s on 16 vCPUs (AMD EPYC).", "r²SCAN+SOC single point with band energies (12 atoms, 36 k-points, with a search for the band edges over many further k-points): 16 s on 16 vCPUs (Intel Xeon).", "r²SCAN+SOC single point with independent-particle optics (12 atoms, 135 k-points, 1,080-point k-mesh for the optics, 232 bands): 8.9 min on 16 vCPUs (Intel Xeon).", "r²SCAN single point with independent-particle optics (12 atoms, 135 k-points, 1,080-point k-mesh for the optics, 116 bands): 1.7 min on 16 vCPUs (Intel Xeon).", "r²SCAN single point with independent-particle optics (12 atoms, 80 k-points, 40-point k-mesh for the optics, 116 bands, k·p interpolation between the k-points): 92 s on 4 vCPUs (Intel Xeon).", "Together these used 3.3 vCPU-hours."]}}